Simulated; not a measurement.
{"property": "binding energies and charge levels of a defect pair", "host": "zircon, ZrSiO₄", "formula": "ZrSiO4", "space_group": "I4_1/amd", "defect": "Al on a site of Si next to La on a site of Zr", "symbol": "Al_Si–La_Zr", "method": "The defects' values and the gaps are calculated by DFT, and not measured. The main ones are the hybrid HSE06's, with PBE0's and r²SCAN's beside them where those were obtained. The program is the DFT code, a plane-wave PAW code, at 420 eV, with one mean-value k-point in each supercell. In every functional the cell is held at r²SCAN's lattice, and the host's sites and the distances between them are r²SCAN's. At each charge r²SCAN relaxed many starts in the small cell (sites, bonds made or broken, spins and random moves), and the best of those in the main cell. HSE06 then relaxed the best few at the charges that might be stable, with further starts where a carrier might settle on one atom. PBE0, whose gap is wider, relaxed HSE06's lowest states again. Charged cells have Kumagai and Oba's correction (Phys. Rev. B 89, 195205), by our own code, with the static permittivity. Band edges are the perfect crystal's in the same functional, a hybrid's from a coarse mesh plus r²SCAN's change to a fine one, and they aren't shifted to the measured gap. As a check of the size, r²SCAN's lowest structures were relaxed again in the large cell. There is no spin–orbit coupling, dispersion term or vibrational energy. Each run's spin is collinear and fixed. Open shells with no net spin were tried only on dangling bonds in a covalent crystal, or where some moments had turned over by themselves. Holes on separate anions were mostly tried only with parallel spins, so their net spin is undecided.", "known_error": "Against 60 measured levels of pairs, most of them in Si and none a deep one in an oxide, this method's HSE06 missed by 0.09 eV on average and by at most 0.42, so close levels or spins may be in the wrong order, and 14 of the 60 came out metastable or at or beyond a band's edge. Against 18 measured binding energies HSE06 missed by 0.21 eV on average and by at most 0.74, nearly always binding too strongly. Other functionals' values weren't checked against measurements. Levels in wide-gap oxides and nitrides are probably less sure, since they move with the share of exact exchange. The large cell moved about 95% of r²SCAN's levels and bindings by 0.09 eV or less, though it tends to move a layered host's further. Searching 61 defects again, with three times the random moves, found a lower state in HSE06 for 5 of them, by 0.2 to 0.5 eV, and at 7 of 183 stable charges.", "definitions": "The two parts are nearest neighbours of their kinds of site, and an interstitial lies beside its partner or on an atom beside it. A binding energy is the separate parts' energy less the pair's, so it's positive where they attract. At a fixed charge the parts share it in the cheapest way that their counted states allow, which may leave a hole (h⁺) or an electron (e⁻) to the crystal. At a given Fermi level each has its own stable charge, and electrons come and go at that level. A neutral defect is the lowest of its neutral state and its charged ones with their carriers given to the crystal, at the band's edge or self-trapped. Each charge has the lowest sites, shape and spin that were found for it, so a level may join states on unlike sites. Levels are thermodynamic. Stable charges, structures and unlabelled values are HSE06's. A level at or just beyond an edge is of a localised state, and may lie inside the real gap, above all where HSE06's is too narrow. Another functional's values are for the same charges, from its own valence band, and may lie outside its own gap. They're left out where no such state was obtained in it, or its lowest isn't counted. A state isn't counted if a carrier has over 30% of its weight spread on the far half of the atoms, so shallow, hydrogen-like levels are missing, and such a donor or acceptor shows as charged across the gap. Nor is one in which the host breaks down at an extreme charge, by joining its anions with more holes than the parts bring or by further atoms leaving their sites, though most that have a milder charge's shape do count, as do most pairs with v_O at +2. Such states weren't searched in full. A state's energy is its cell's less the perfect cell's, with its electrons exchanged at the valence band's top and no reservoir for its atoms. Its nearest atoms are in Å from its middle. An atom's moment is the spin in its share of the cell, which can be a neighbour's dangling bond's. A small v is a vacancy.", "notes_with_values_in_HSE06_unless_they_name_another_method": ["Some of these results are doubtful; see the notes after them."], "band_gap_eV": {"HSE06": 6.45, "PBE0": 7.23, "r2SCAN": 5.24}, "binding_energies": {"at_fixed_charge": [{"reaction": "Al_Si(+1) + La_Zr(+1) → Al_Si–La_Zr(+2)", "doubt": "Undecided, since in HSE06 it would move by +0.4 eV with the rearranged states that aren't counted.", "binding_eV": {"HSE06": 0.56, "PBE0": 0.57}}, {"reaction": "Al_Si(+1) + La_Zr(0) → Al_Si–La_Zr(+1)", "binding_eV": {"HSE06": 0.63, "PBE0": 0.64}}, {"reaction": "Al_Si(0) + La_Zr(-1) → Al_Si–La_Zr(-1)", "binding_eV": {"HSE06": 0.05, "PBE0": 0.04, "r2SCAN": -0.04, "r2SCAN_in_the_large_cell": -0.05}}, {"reaction": "Al_Si(-1) + La_Zr(-1) → Al_Si–La_Zr(-2)", "binding_eV": {"HSE06": -0.43, "PBE0": -0.43, "r2SCAN": -0.42, "r2SCAN_in_the_large_cell": -0.42}}], "by_fermi_level_in_HSE06": [{"fermi_level": "the valence band's top", "reaction": "Al_Si(+1) + La_Zr(+1) → Al_Si–La_Zr(+2)", "binding_eV": {"HSE06": 0.56}}, {"fermi_level": "mid-gap", "reaction": "Al_Si(-1) + La_Zr(-1) → Al_Si–La_Zr(-2)", "binding_eV": {"HSE06": -0.43}}, {"fermi_level": "the host's own trapped electron's", "reaction": "Al_Si(-1) + La_Zr(-1) → Al_Si–La_Zr(-2)", "binding_eV": {"HSE06": -0.43}}], "between_neutral_defects_in_HSE06": {"binding_eV": {"HSE06": 0.14}, "with_their_carriers_in_the_crystal": []}, "further_apart_in_r2SCAN": {"charge": -2, "about": "Some pairings beyond nearest neighbours, on the nearest pair's kinds of site, each relaxed once at its spin, with no search. A negative energy means that it's bound more strongly.", "pairings": [{"sites_apart_Å": 4.68, "energy_above_the_nearest_pair_eV": {"r2SCAN": -0.27}}]}}, "stable_charges_in_HSE06": [2, 1, -1, -2], "charge_transition_levels": [{"transition": "(+2/+1)", "above_valence_band_eV": {"HSE06": 0.07, "PBE0": 0.45}, "below_conduction_band_in_HSE06_eV": 6.38}, {"transition": "(+1/-1)", "above_valence_band_eV": {"HSE06": 0.63, "PBE0": 1.02}, "below_conduction_band_in_HSE06_eV": 5.82}, {"transition": "(-1/-2)", "above_valence_band_eV": {"HSE06": 1.07, "PBE0": 1.46, "r2SCAN": 0.49, "r2SCAN_in_the_large_cell": 0.5}, "below_conduction_band_in_HSE06_eV": 5.38}], "levels_of_metastable_charges_between": [{"transition": "(+1/0)", "above_valence_band_eV": {"HSE06": 0.69}, "below_conduction_band_in_HSE06_eV": 5.76}, {"transition": "(0/-1)", "above_valence_band_eV": {"HSE06": 0.57, "r2SCAN": 0.11}, "below_conduction_band_in_HSE06_eV": 5.88}], "parts_alone": {"Al_Si": {"stable_charges_in_HSE06": [1, 0, -1], "charge_transition_levels": [{"transition": "(+1/0)", "above_valence_band_eV": {"HSE06": 0.19, "PBE0": 0.58}, "below_conduction_band_in_HSE06_eV": 6.26}, {"transition": "(0/-1)", "above_valence_band_eV": {"HSE06": 0.6, "PBE0": 0.99, "r2SCAN": 0.11, "r2SCAN_in_the_large_cell": 0.13}, "below_conduction_band_in_HSE06_eV": 5.85}]}, "La_Zr": {"stable_charges_in_HSE06": [1, 0, -1], "charge_transition_levels": [{"transition": "(+1/0)", "above_valence_band_eV": {"HSE06": 0.15, "PBE0": 0.52, "r2SCAN": -0.11}, "below_conduction_band_in_HSE06_eV": 6.31}, {"transition": "(0/-1)", "above_valence_band_eV": {"HSE06": 0.48, "PBE0": 0.86, "r2SCAN": 0.1}, "below_conduction_band_in_HSE06_eV": 5.97}]}}, "states": [{"method": "HSE06", "charge": 2, "stable_for_fermi_levels_eV": [0.0, 0.07], "net_spin_μB": 2, "structure": "One Al lies 0.84 Å from a 4-fold site of Si, with 5 O at 1.68 to 1.91 Å. One La lies on an 8-fold site of Zr, with 8 O at 2.32 to 2.82 Å. Those two atoms are 4.33 Å apart. Of the host's other atoms, these have drawn together: O–O from 2.44 to 1.49 Å. Of the host's other atoms, these have drawn apart: O–Zr from 2.28 to 3.09 Å. Its largest moments, in μB, are 0.82 on O, 0.59 on O and 0.29 on O.", "energy_eV": {"HSE06": -1963.201}, "of_which_Kumagai_Oba_correction_eV": 0.535, "nearest_atoms": ["Al 0.07 1.93 0.98", "La -0.07 -1.93 -0.98", "O 1.22 1.01 1.79", "O -0.10 2.35 -0.70", "O -1.40 1.18 1.64", "O -0.17 3.04 2.47", "O -0.15 0.87 -0.59", "O -2.35 -1.98 -1.39", "O -0.09 -4.22 -0.61", "O -0.11 -0.72 -3.08", "O 2.34 -2.01 -1.33", "O 1.16 -2.01 1.12", "O -1.38 -1.94 1.07", "O -0.11 -3.27 -3.05", "Zr -0.01 1.12 3.63", "O 1.07 4.55 0.80", "Si -0.14 4.58 1.89", "O 4.71 -2.26 -1.78", "O -3.46 0.14 6.05"], "next_state_found": {"method": "HSE06", "higher_by_eV": {"HSE06": 0.19}, "net_spin_μB": 2, "structure": "One Al lies 0.85 Å from a 4-fold site of Si, with 5 O at 1.68 to 1.91 Å. One La lies on an 8-fold site of Zr, with 8 O at 2.31 to 2.81 Å. Those two atoms are 4.33 Å apart. Of the host's other atoms, these have drawn together: O–O from 2.44 to 1.49 Å. Of the host's other atoms, these have drawn apart: O–Zr from 2.28 to 3.07 Å. Its largest moments, in μB, are 0.82 on O, 0.51 on O and 0.38 on O."}}, {"method": "HSE06", "charge": 1, "stable_for_fermi_levels_eV": [0.07, 0.63], "net_spin_μB": 1, "structure": "One Al lies 0.85 Å from a 4-fold site of Si, with 5 O at 1.68 to 1.91 Å. One La lies on an 8-fold site of Zr, with 8 O at 2.31 to 2.83 Å. Those two atoms are 4.33 Å apart. Of the host's other atoms, these have drawn together: O–O from 2.44 to 1.49 Å. Of the host's other atoms, these have drawn apart: O–Zr from 2.28 to 3.07 Å. Its largest moments, in μB, are 0.82 on O.", "energy_eV": {"HSE06": -1963.131}, "of_which_Kumagai_Oba_correction_eV": 0.168, "nearest_atoms": ["Al 0.08 1.93 0.98", "La -0.08 -1.93 -0.98", "O 1.24 1.02 1.78", "O -0.09 2.35 -0.70", "O -1.39 1.16 1.61", "O -0.15 3.04 2.47", "O -0.14 0.87 -0.60", "O 2.19 -2.05 -1.39", "O -2.36 -2.00 -1.39", "O -0.08 -4.25 -0.63", "O -0.11 -0.73 -3.09", "O -1.36 -1.97 1.09", "O 1.20 -2.02 1.09", "O -0.12 -3.29 -3.06", "Zr 0.01 1.10 3.62", "Si -0.12 4.57 1.88", "O 1.09 4.54 0.79"], "next_state_found": {"method": "HSE06", "higher_by_eV": {"HSE06": 0.04}, "net_spin_μB": 1, "structure": "One Al lies 0.84 Å from a 4-fold site of Si, with 5 O at 1.68 to 1.91 Å. One La lies on an 8-fold site of Zr, with 8 O at 2.31 to 2.84 Å. Those two atoms are 4.33 Å apart. Of the host's other atoms, these have drawn together: O–O from 2.44 to 1.49 Å. Of the host's other atoms, these have drawn apart: O–Zr from 2.28 to 3.07 Å. Its largest moments, in μB, are 0.82 on O."}}, {"method": "HSE06", "charge": 0, "stable_for_fermi_levels_eV": null, "net_spin_μB": 0, "structure": "One Al lies 0.77 Å from a 4-fold site of Si, with 5 O at 1.69 to 1.95 Å. One La lies on an 8-fold site of Zr, with 8 O at 2.31 to 2.80 Å. Those two atoms are 4.23 Å apart. Of the host's other atoms, these have drawn together: O–O from 2.44 to 1.49 Å. Of the host's other atoms, these have drawn apart: O–Zr from 2.28 to 2.99 Å.", "energy_eV": {"HSE06": -1962.439}, "of_which_Kumagai_Oba_correction_eV": 0}, {"method": "HSE06", "charge": -1, "stable_for_fermi_levels_eV": [0.63, 1.07], "net_spin_μB": 1, "structure": "One Al lies on a 4-fold site of Si, with 4 O at 1.69 to 1.75 Å. One La lies on an 8-fold site of Zr, with 8 O at 2.32 to 2.48 Å. Those two atoms are 3.67 Å apart. Its largest moments, in μB, are 0.71 on O and 0.10 on O.", "energy_eV": {"HSE06": -1961.865}, "of_which_Kumagai_Oba_correction_eV": 0.08, "nearest_atoms": ["Al -0.01 1.65 0.80", "La 0.01 -1.65 -0.80", "O 0.07 0.71 -0.60", "O -1.26 1.52 1.94", "O 1.27 1.58 1.93", "O -0.24 3.13 -0.12", "O 2.29 -1.73 -1.17", "O -2.28 -1.72 -1.17", "O 0.00 -3.98 -0.41", "O 1.29 -1.69 1.30", "O -1.28 -1.69 1.30", "O 0.00 -0.45 -2.95", "O 0.01 -3.01 -2.87", "Zr 0.02 1.58 3.73"], "next_state_found": {"method": "HSE06", "higher_by_eV": {"HSE06": 0.03}, "net_spin_μB": 1, "structure": "One Al lies on a 4-fold site of Si, with 4 O at 1.69 to 1.73 Å. One La lies on an 8-fold site of Zr, with 8 O at 2.31 to 2.46 Å. Those two atoms are 3.79 Å apart. Its largest moments, in μB, are 0.56 on O and 0.33 on O."}}, {"method": "HSE06", "charge": -2, "stable_for_fermi_levels_eV": [1.07, 6.45], "net_spin_μB": 0, "structure": "One Al lies on a 4-fold site of Si, with 4 O at 1.70 to 1.73 Å. One La lies on an 8-fold site of Zr, with 8 O at 2.26 to 2.48 Å. Those two atoms are 3.73 Å apart.", "energy_eV": {"HSE06": -1960.792}, "of_which_Kumagai_Oba_correction_eV": 0.387, "nearest_atoms": ["Al 0.00 1.70 0.76", "La 0.00 -1.70 -0.76", "O -0.01 0.54 -0.49", "O 0.00 2.97 -0.40", "O -1.26 1.60 1.95", "O 1.26 1.60 1.95", "O 2.30 -1.75 -1.11", "O -2.31 -1.73 -1.12", "O 0.00 -4.02 -0.37", "O 0.00 -0.44 -2.88", "O 0.00 -3.03 -2.85", "O -1.29 -1.73 1.36", "O 1.29 -1.73 1.36", "Zr 0.01 1.58 3.74", "Zr 0.00 1.62 -2.23"], "next_state_found": {"method": "HSE06", "higher_by_eV": {"HSE06": 0.04}, "net_spin_μB": 0, "structure": "One Al lies on a 4-fold site of Si, with 4 O at 1.72 to 1.73 Å. One La lies on an 8-fold site of Zr, with 8 O at 2.33 to 2.48 Å. Those two atoms are 3.04 Å apart."}}], "search": {"charges_tried": [-4, -3, -2, -1, 0, 1, 2], "r2SCAN_relaxations_in_the_small_cell": 310, "r2SCAN_relaxations_in_the_main_cell": 41, "HSE06_relaxations": 36}, "host_crystal": {"lattice": "relaxed in r²SCAN", "primitive_cell_Å": ["3.3118 3.3118 2.9941", "-3.3118 -3.3118 2.9941", "3.3118 -3.3118 -2.9941"], "atoms_Å": ["Zr 0.0000 -1.6559 0.7485", "Zr 3.3118 -1.6559 2.2456", "Si 3.3118 -1.6559 -0.7485", "Si 0.0000 -1.6559 3.7426", "O 3.3118 -2.8747 -1.8211", "O 0.0000 -0.4371 4.8152", "O 1.2188 -1.6559 2.6700", "O 2.0930 -1.6559 0.3241", "O 0.0000 -3.7489 1.1729", "O 3.3118 0.4371 1.8211", "O -1.2188 -1.6559 2.6700", "O 4.5306 -1.6559 0.3241"], "static_permittivity_in_r2SCAN_xx_yy_zz": [12.6, 12.6, 11.9], "supercells": {"small": {"atoms": 96, "nearest_image_Å": 11.1}, "main": {"atoms": 180, "nearest_image_Å": 13.8, "matrix": [[-3, -2, -2], [2, 0, -1], [0, -1, 2]], "k_point": [0.23, -0.23, -0.25]}, "large": {"atoms": 360, "nearest_image_Å": 16}}}, "notes_on_the_results": {"notes_with_values_in_HSE06_unless_they_name_another_method": ["Al_Si–La_Zr(+2) is metastable: in HSE06 the same atoms are 2.12 eV lower as another defect, which isn't counted and wasn't itself searched. There: One O lies 0.83 Å from a 4-fold site of Si, with 1 O at 1.24 Å and 1 La at 2.90 Å. One La lies on an 8-fold site of Zr, with 8 O at 2.30 to 2.90 Å. One Al lies between the sites, with 4 O at 1.69 to 1.80 Å. A 3-fold site of O is empty, 1.57 Å from the O, 2.27 Å from the La and 3.15 Å from the Al.", "Al_Si–La_Zr(+2) has more bonds between the host's anions than at -2, so its further holes may be held by the rearranged host as much as by the defect.", "Al_Si–La_Zr(+1) has more bonds between the host's anions than at -2, so its further holes may be held by the rearranged host as much as by the defect.", "Al_Si–La_Zr(0) has another spin within 0.1 eV, so its spin is undecided.", "Al_Si–La_Zr(+1) has a state in which atoms of the host have joined or left their sites to take the further holes, which isn't counted. It would lie under the less positive charges for a Fermi level below 1.19 eV. The state that is given lies 1.23 eV above it.", "Al_Si(+2) has a state in which atoms of the host have joined or left their sites to take the further holes, which isn't counted. It would lie under the less positive charges for a Fermi level below 0.87 eV.", "In HSE06 the host traps an electron by itself, 0.09 eV from the band's edge, so a further one that a defect holds no more than 0.05 eV deeper isn't counted."]}, "run_times": ["search of many r²SCAN relaxations, four at a time, in the small cell, 9 runs (96 atoms): 814 to 1,642 s each on 16 vCPUs (AMD EPYC).", "r²SCAN relaxation, in the main cell, 43 runs: 53 to 481 s each on 8 vCPUs (AMD EPYC, Intel Xeon).", "HSE06 band edges, in the primitive cell (12 atoms): 13 s on 32 vCPUs (AMD EPYC).", "r²SCAN band edges, in the primitive cell, 2 runs (12 atoms): 6 to 14 s each on 32 vCPUs (AMD EPYC).", "HSE06 relaxation, in the main cell, 37 runs: 6 to 51 s each on one H100.", "r²SCAN relaxation, in the large cell, 5 runs: 5 to 15 s each on one H100.", "PBE0 relaxation, in the main cell, 5 runs: 6 to 14 s each on one H100.", "PBE0 band edges, in the primitive cell (12 atoms): 22 s on 32 vCPUs (AMD EPYC)."]}